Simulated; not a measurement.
{"property": "binding of a point defect to a dislocation", "host": "SiC", "host_structure": "4H", "dislocation": "threading edge (a-type) dislocation", "burgers_vector": "1/3⟨11-20⟩, 3.08 Å long", "line": "[0001]", "glide_plane": "{1-100}", "form": "a bonding from a further search", "defect": "Ti in place of Si", "series": ["Substitutes for Si, and its vacancy, at the threading edge (a-type) dislocation in 4H-SiC, by defect", "Ti in place of Si at the dislocations of 4H-SiC, by dislocation"], "definition": "The defect's energy in the perfect crystal less that at its best place found at the core, each over the same cell without it, so that a positive value means attraction. The defect is defined by the atoms added and removed, and may take any shape. The main value has the Fermi level at the middle of each method's own gap, and on each side the charge that HSE06 makes stable there, among those found. The cores' own bands keep their filling.", "cell": "A periodic cell of 480 atoms, 10.1 Å long along the line, has two straight dislocations of opposite sign. Each lies 14 Å from the nearest other, and the cell was strained to cancel its mean stress, except along the line. One dislocation takes the defect.", "method": "Plane-wave PAW DFT in our DFT code, at 0 K, with no vibrations or spin–orbit coupling. Every run has a cutoff of 330 eV (the middle of its fade, and below the program's default for many elements) and Gaussian smearing of 0.01 eV. r²SCAN relaxed the structures, at its own lattice. The values in HSE06 and a dielectric-dependent r²SCAN hybrid (15.1% exact exchange, which is 1/ε∞ in r²SCAN) are single points on those. Each supercell's energy follows our DFT code's search for lower electronic states, magnetic ones included. The reference is a perfect supercell of 480 atoms with the same length along the line. Forces are under 0.02 eV/Å, at the k-point (¼, ¼, ¼). Charged cells have Kumagai and Oba's correction, with r²SCAN's static permittivity (a mean of 10.0), and the two cells are aligned by the potential at the atoms farthest from the cores. A charge counts only where our own test finds its carriers bound to the defect, and not spread through the cell or along a core. A carrier that only a hybrid's own relaxation would trap is missed.", "search": "At the core the learned potential PET-MAD made 74 relaxations, from unlike sites and from random leaps. At each charge of the main search another learned potential relaxed 54 starts. DFT relaxed 16 structures: the lowest of those and some sites picked for their strain or bonding, and at other charges its own lowest and some with a bond opened. The perfect crystal was searched likewise, with 8 in DFT.", "known_errors": "This kind of calculation missed its small check against measurements. In Si, r²SCAN binds neutral O 44% and neutral B 90% more strongly than measured, and neutral Au 53% more weakly, though measurements average over sites. A weaker check of sites, mostly against images of nitride alloys, passed with 9 of 10: in eight cases in GaN, AlN and diamond (four from one experiment) r²SCAN puts the solute on the observed side of the core, as its size alone would, and in GaN it picks the dislocation that gathers more Al, but not the one that gathers more Mg. Binding energies in other hosts, and the charge levels, are unchecked. In 15 repeats, a cell with 1.8 times the atoms changed r²SCAN's binding by 0.025 eV (3%) on average, and by up to 0.08 eV (20%) for a charged dopant in GaAs. In 5, a longer line changed it by 0.016 eV (1%) on average. In 29 random cases, two searches from different seeds, one twice as wide and neither with exchanges of atoms, gave main values within 0.05 eV in 25. For a vacancy and an interstitial in SiC they differed by 0.6 and 0.7 eV (19 and 66%). In 6 cases the energy at some charge differed by over 0.1 eV, so the other charges and the levels are less sure. On 67 bindings in 14 semiconductors, r²SCAN in VASP differed by 0.024 eV (2%) on average, and at most by 0.18 eV (43%), for Cu in InP. That leaves out five in which VASP ended in another spin state, and those in which it gave no value. In 58 tests of r²SCAN, PBEsol and RPBE on small cells, these settings gave forces within 0.5% of those at 600 eV with the default cores.", "doubts": ["Some of these results are doubtful; see the notes after them."], "charge": {"at_the_core": 0, "in_the_perfect_crystal": 0}, "binding_energy_eV": {"r²SCAN": 2.56, "HSE06": 2.6, "dielectric-dependent r²SCAN hybrid": 2.56}, "by_charge": {"+2": {"r²SCAN at the core": "6 C at 2.11–2.62 Å, 0.0 μB, but not stable while the clean core is neutral, so the core itself may hold these carriers", "r²SCAN in the perfect crystal": "leaves holes in a band"}, "+1": {"r²SCAN at the core": "3 C at 1.94–2.21 Å, 1.0 μB, but not stable while the clean core is neutral, so the core itself may hold these carriers", "r²SCAN in the perfect crystal": "not calculated"}, "0": {"r²SCAN at the core": "5 C at 2.09–2.60 Å, 0.0 μB", "r²SCAN in the perfect crystal": "4 C at 2.00–2.02 Å, 0.0 μB", "binding_eV": {"r²SCAN": 2.56, "HSE06": 2.6}}, "−1": {"r²SCAN at the core": "5 C at 2.09–2.52 Å, 1.0 μB, but not stable while the clean core is neutral, so the core itself may hold these carriers", "r²SCAN in the perfect crystal": "4 C at 2.01–2.12 Å, 1.0 μB, and metastable, as freeing carriers to a band gains 0.12 eV"}, "−2": {"r²SCAN at the core": "5 C at 2.12–2.51 Å, 0.0 μB, but not stable while the clean core is neutral, so the core itself may hold these carriers", "r²SCAN in the perfect crystal": "leaves electrons in a band"}}, "charge_levels": {"about": "Transitions between the charges that count, in eV above the perfect crystal's valence edge, so with no shallow, hydrogen-like ones. HSE06 has only the charges that r²SCAN makes stable in or near its gap, at the core or in the crystal. The core's are given only within the window in which the clean core stays neutral, as judged by the clean array's bands and by opening or forming a bond to trap two carriers, with like trials of one. Here it's narrowed by a deeper trap, which separate runs found by relaxing a guest's charged form without the guest.", "r²SCAN": {"crystal's_gap": 2.61, "in_the_perfect_crystal": "none found", "window": [0.69, 1.22], "at_the_core": "none found", "binding_eV_with_the_Fermi_level_at_the_window's_ends": [2.56, 2.56]}, "HSE06": {"crystal's_gap": 3.14, "in_the_perfect_crystal": {"0/−1": 2.99}, "window": [0.97, 1.71], "at_the_core": "none found", "binding_eV_with_the_Fermi_level_at_the_window's_ends": [2.6, 2.6]}}, "structures_in_r²SCAN": {"about": "Of the main states. Atoms are given in Å from the guest, with z along the line, and at the core y normal to {1-100}. The crystal's nearest neighbours are 1.89 Å apart. A Löwdin charge depends on its basis, and suits only a comparison of the two places.", "clean_core": {"period_ang": 10.08, "in_10.08_ang_of_line": {"rings_of_3_4_5_or_7_atoms": {"4": 1, "5": 2, "7": 2}, "atoms_without_their_four_usual_neighbours": {"C bonded to 1 C and 3 Si": 2, "C bonded to 3 Si": 3, "Si bonded to 3 C": 3, "Si bonded to 3 C and 1 Si": 2}}, "shortest_and_longest_bonds_ang": {"Si–C": [1.74, 2.07], "Si–Si": [2.21, 2.21], "C–C": [1.63, 1.63]}, "least_and_greatest_bond_angle_deg": [81, 135]}, "at_the_core": {"ang_from_the_core's_middle": 1.4, "side": "level with its middle", "clean_site's_Voronoi_volume_percent_over_the_crystal's": 27.3, "clean_site's_neighbours": {"C": 3}, "electron's_potential_energy_at_the_clean_site_over_the_far_atoms'_eV": -0.85, "nearest_atoms": "5 C at 2.09–2.60 Å", "ang_off_its_site": 0.77, "host_atoms_that_moved_over_0.3_bonds": 0, "Lowdin_charge_e": 1.26, "moment_added_to_the_cell_muB": 0.0, "atoms": ["Ti 0.00 0.00 0.00", "C -1.04 1.75 -0.43", "C -1.73 -1.10 -0.40", "C -0.40 -0.16 2.05", "C 1.71 1.82 -0.42", "C 2.36 -1.03 -0.35", "Si 0.32 2.75 0.22", "C -0.37 0.04 -2.87", "Si 0.73 1.06 2.73", "Si -1.69 -1.09 -2.27", "Si -0.98 1.73 -2.31", "Si -1.36 -2.87 0.25", "Si 0.15 -1.89 2.75"]}, "in_the_perfect_crystal": {"nearest_atoms": "4 C at 2.00–2.02 Å", "ang_off_its_site": 0.06, "host_atoms_that_moved_over_0.3_bonds": 0, "Lowdin_charge_e": 1.18, "moment_added_to_the_cell_muB": 0.0, "relaxation_volume_from_the_cell's_pressure_ang3": 5.3, "atoms": ["Ti 0.00 0.00 0.00", "C -1.65 0.95 -0.61", "C 1.65 0.95 -0.61", "C 0.00 -1.91 -0.61", "C 0.00 0.00 2.02", "Si -1.56 0.90 -2.47", "Si 0.00 -1.81 -2.47", "Si 1.56 0.90 -2.47", "C 0.00 0.00 -3.07", "Si -3.11 0.00 0.06", "Si -1.55 2.69 0.06", "Si -1.55 -2.69 0.06", "Si 1.56 2.69 0.06", "Si 3.11 0.00 0.06", "Si 1.55 -2.69 0.06", "Si -1.54 -0.89 2.59", "Si 0.00 1.78 2.59", "Si 1.55 -0.89 2.59"]}}, "notes_on_the_results": {"doubts": ["In r²SCAN the clean cell would itself take up charge at that Fermi level, so the neutral line isn't the true reference there.", "The cell's two cores are bonded differently, and the defect's has more dangling bonds than the other, so a better rebuilt core would probably bind less."]}, "run_times": ["r²SCAN relaxation of the host alone in the dipole's cell, with a search for lower electronic states, in our DFT code (480 atoms): 604 s on 16 vCPUs (AMD EPYC).", "a search of a defect's sites and shapes, with the learned potential PET-MAD, 2 runs (480 atoms): 172 to 250 s each on 16 vCPUs (Intel Xeon).", "r²SCAN relaxation of the defect in the dipole's cell, with a search for lower electronic states, in our DFT code, 6 runs (480 atoms): 380 to 721 s each on 16 vCPUs (AMD EPYC).", "relaxations with a learned potential, and not DFT, 9 runs (480 atoms): 3 to 13 s each on one shared H100.", "r²SCAN relaxation of the defect in the dipole's cell, with a search for lower electronic states, in our DFT code, 10 runs (480 atoms): 23 to 82 s each on one H100.", "r²SCAN relaxation of the host after the guest has left, in the dipole's cell, with a search for lower electronic states, in our DFT code (480 atoms): 23 s on one H100.", "HSE06 single point of the defect in the dipole's cell, with a search for lower electronic states, in our DFT code, 5 runs (480 atoms): 28 to 41 s each on one H100.", "HSE06 single point of the host alone in the dipole's cell, with a search for lower electronic states, in our DFT code (480 atoms): 24 s on one H200.", "r²SCAN relaxation of carriers that the clean core traps, in the dipole's cell, with a search for lower electronic states, in our DFT code, 13 runs (480 atoms): 650 to 3,974 s each on 16 vCPUs (AMD EPYC, Intel Xeon).", "HSE06 single point of carriers that the clean core traps, in the dipole's cell, with a search for lower electronic states, in our DFT code, 2 runs (480 atoms): 26 to 27 s each on one H200.", "HSE06 single point of carriers that the clean core traps, in the dipole's cell, with a search for lower electronic states, in our DFT code, 4 runs (480 atoms): 965 to 1,802 s each on 16 vCPUs (AMD EPYC, AMD EPYC 9755, Intel Xeon).", "r²SCAN relaxation of the host after the guest has left, in the dipole's cell, with a search for lower electronic states, in our DFT code (480 atoms): 831 s on 16 vCPUs (Intel Xeon).", "dielectric-dependent r²SCAN hybrid single point of the defect in the dipole's cell, with a search for lower electronic states, in our DFT code (480 atoms): 35 s on one H100.", "dielectric-dependent r²SCAN hybrid single point of the host alone in the dipole's cell, with a search for lower electronic states, in our DFT code (480 atoms): 31 s on one H200.", "r²SCAN relaxation of the host alone in the perfect supercell, with a search for lower electronic states, in our DFT code (480 atoms): 204 s on 16 vCPUs (AMD EPYC).", "r²SCAN relaxation of the defect in the perfect supercell, with a search for lower electronic states, in our DFT code, 4 runs (480 atoms): 253 to 1,813 s each on 16 vCPUs (AMD EPYC, Intel Xeon).", "r²SCAN relaxation of the defect in the perfect supercell, with a search for lower electronic states, in our DFT code, 4 runs (480 atoms): 19 to 47 s each on one H100.", "HSE06 single point of the defect in the perfect supercell, with a search for lower electronic states, in our DFT code, 2 runs (480 atoms): 27 to 46 s each on one H100.", "HSE06 single point of the host alone in the perfect supercell, with a search for lower electronic states, in our DFT code (480 atoms): 27 s on one H100.", "dielectric-dependent r²SCAN hybrid single point of the defect in the perfect supercell, with a search for lower electronic states, in our DFT code (480 atoms): 33 s on one H100.", "dielectric-dependent r²SCAN hybrid single point of the host alone in the perfect supercell, with a search for lower electronic states, in our DFT code (480 atoms): 33 s on one H100."]}